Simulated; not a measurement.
{"formula": "Rb2ZnMnF6", "space_group": "Fm-3m", "property": "magnetic ground state among collinear orders", "method": {"name": "r²SCAN+U (U = 1.7 eV on Mn)", "program": "dft", "known_error": "On oxides and halides with a U in our tests, it told rightly whether a magnet has a net moment or is an antiferromagnet in 158 of 184, missed measured ordered moments by 0.3 μB on average, and gave an order to 10 of 11 that really have none. Its competing phases and elements may have used any of our builds. Put on one zero, their energies agreed within 0.13 meV per atom in nine of ten, but about one magnetic run in fifty ended in another state."}, "notes": ["The moments are spins alone, and a site's is that within a sphere whose radius is about 0.4 of its atom's shortest bond.", "In our tests on five chlorides and bromides, the gap in r²SCAN with a U was up to 1.5 eV too narrow. We have tested no fluoride, whose gap may be several eV too narrow."], "caution": "Some of these results are doubtful; see the notes after them.", "structure": {"cell": {"a": 8.345}, "sites": [["Rb", "8c", 0.25, 0.25, 0.25], ["Zn", "4a", 0, 0, 0], ["Mn", "4b", 0.5, 0.5, 0.5], ["F", "24e", 0.2453, 0, 0]], "relaxed_in": "r²SCAN+U (U = 1.7 eV on Mn)", "starting_structure": "a calculated one from the Alexandria database"}, "values": {"magnetic_order": "antiferromagnetic", "kind_of_order_is_decided_in_this_method": true, "net_moment_μB_per_formula_unit": 0.0, "site_moments_μB": {"Mn": [4.27, -4.27]}, "list_of_orders": [{"order": "the ground state's order (spins opposed in 2/3 of the Mn–Mn pairs at 5.90 Å)", "energy_meV_per_magnetic_atom": -2.4}, {"order": "spins opposed in half of the Mn–Mn pairs at 5.90 Å", "energy_meV_per_magnetic_atom": -1.8}, {"order": "parallel spins", "energy_meV_per_magnetic_atom": 0}]}, "ground_state": {"method": "r²SCAN+U", "program": "dft", "energy_above_hull_meV_per_atom": 0}, "notes_on_the_results": {"notes": ["By their coarse meshes of k-points, the list's energies can be several meV off.", "Spins are opposed in 2/3 of the Mn–Mn pairs at 5.90 Å and in none at 8.34 Å. The spins form alternating (100) layers, 4.2 Å apart.", "This is the lowest state found from three collinear starts. The list's distances and energies, per Mn, are from rougher runs with fewer k-points, on the structure relaxed from parallel spins. With the full k-points, and relaxed only where that promised a gain, this state lies 2.4 meV per Mn below parallel spins. Relaxing this order promised next to no gain, so its structure is the one to which the parallel start relaxed."]}}